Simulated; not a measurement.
{"property": "core-level binding energies and their shifts (XPS)", "surface": "dried amorphous SiO₂, with strained, exposed Si and 1.4 free OH per nm²", "species": "TaCl5 (tantalum pentachloride), adsorbed whole. Its Ta is bonded to 1 O of the surface. It accepts 1 hydrogen bond. Within the slab 1 Si–O bond opened and 1 Si–O bond formed.", "structure_from": "r²SCAN+rVV10 in our DFT code relaxed it, after a search with a learned potential. It's the lowest structure found in which the adsorbate stays whole, but the search also met a lower product of a reaction. In that functional it lies at -1.31 eV from the clean slab and the free adsorbate.", "series": ["Core levels after adsorption of the compounds MCl5 on dried amorphous SiO₂, with strained, exposed Si and 1.4 free OH per nm², changing the central atom M", "Core levels after adsorption of TaCl5 on amorphous SiO₂, changing how the surface is ended"], "slab": "The slab was cut from a glass that the learned potential PET-MAD-S 1.6 quenched from the melt, and that r²SCAN+rVV10 relaxed to zero stress. Its lower part is held, and the cut bonds there are capped with H or OH. That potential chose which silanols to condense, and annealed the top, and r²SCAN+rVV10 then chose among several forms. Here its cell has 58 O, 29 Si, 8 H, Ta and 5 Cl in all, on 1.45 nm², which makes 0.69 of the added species per nm². This is one patch of 1.5 nm² of one glass, whose sites differ from each other and from other patches'. It has strained small rings, and hollows about 5 Å deep. Its two silanols are a vicinal pair, with no hydrogen bond. One top Si is strongly flattened, and may be unusually reactive. The clean face is metastable, as a rearranged form of a slab of 95 atoms lies about 2.4 eV lower in r²SCAN+rVV10.", "definition": "A binding energy is the energy that takes one electron out of that atom's core shell, with the other electrons relaxed and the nuclei held, as in the main line of an X-ray photoelectron spectrum (XPS). It counts from the clean face's vacuum level, with the substrate's own lines held where they are on the clean face, as spectra are aligned in practice. A measured spectrum counts from the sample's Fermi level, and so lies several eV lower, so it's the distances between the lines here, the substrate's included, that compare with one. A shift is this line less the other, so that a positive one is a higher binding energy. Its initial-state part is the change in the depth of the shell's Kohn–Sham level without a hole, and its final-state part is the rest, which is negative where the hole is better screened. Satellites, multiplets and vibrations are left out.", "method": "Plane-wave PAW DFT in VASP 6.6.1, in r²SCAN, HSE06 and PBEsol, all on that one structure, with a cutoff of 450 eV, real-space projectors, Gaussian smearing of 0.05 eV, the Γ point, and the Coulomb kernel cut off across the vacuum. The PAW files are O, Si_GW, H, Ta_pv and Cl_GW. Each energy is the difference of two self-consistent total energies, with and without the hole (ΔSCF). The hole is spherical and has no spin, and the rest of the core is frozen. The runs have no spin. The electron leaves the slab. Our own classical correction turns the thin slab, with a hole in every cell, into a thick solid with one hole. It treats the hole as a charge in a layered dielectric (after Komsa and Pasquarello, Phys. Rev. Lett. 110, 095505, 2013), whose permittivity is the slab's own answer to a field in r²SCAN. With a hole the bands' fillings are held, with few or no empty bands, so VASP's warnings of too few bands and of their order are expected. The energy is minimised until a step gains under 3 meV, or for at most 16 steps (twice, if those still gain over 30), in PBEsol from the ground state's orbitals, and then in each other functional from the last one's. That aims at the state which grows out of the ground state, though where the hole pulls an empty level down, electrons can drift into it. Charges are Bader's, from critic2, and count the hole's own. They're only a rough guide to a shift, since a hole makes its atom's basin swell, and the border between two atoms of one element moves easily. So a species' gain of Bader electrons overstates what the hole draws from the slab, most of all where its atom is bonded to the surface. A bond here is a distance within about 0.4 Å of the sum of two covalent radii.", "scale": "The calculation gives only differences, so each functional is made to match one measured line of each element, which no shift depends on: Ta 4f7/2 at 21.6 eV from the Fermi level in tantalum (as given by the X-Ray Data Booklet), with HSE06 made to match r²SCAN on TaCl5 gas instead; Cl 2p3/2 at 207.39 eV in HCl gas (as given by Beach, 1985); O 1s at 539.9 eV in H2O gas (as given by Ozaki et al., 2016); Si 2p3/2 at 107.1 eV in SiH4 gas (our estimate from the 107.3 eV that Ozaki et al., 2016 give for Si 2p, which we take for the doublet's centre). ", "known_errors": "Our lab check was on OH, water and small molecules on oxides, half of them on TiO₂. r²SCAN missed 14 measured shifts between two lines of one element in one sample by 0.30 eV on average, or 11% of their mean size (HSE06 by 0.31 eV and PBEsol by 0.29 eV), and by 1.1 at most, and had the right sign in 14 of the 14 of 0.2 eV or more. It missed 4 distances between lines of unlike elements by 0.34 eV on average, or 0.16% (HSE06 by 0.26 eV and PBEsol by 0.53 eV), and by 0.5 at most. That met our own marks. It had no case like this one, with such a species on this sort of substrate, so these values' errors may be larger. A transition metal's own line in a compound is less sure: r²SCAN missed 6 measured shifts of Ti, Cr, Fe and Co between gases by 0.45 eV on average, or 18% (HSE06 by 0.30 eV). The scale of Ta is set in a metallic crystal, and carries over to other materials less well. On such scales r²SCAN's binding energies of gases were off from measurements by -0.1 to +0.1 eV for Sn, -1.2 to -0.3 eV for Ti, -1.1 to -0.3 eV for Cr, +0.3 to +0.4 eV for Fe and +0.2 to +0.9 eV for Co (at most 0.3%), and no other element was tested. A distance between such a line and another element's has that error too, and shifts between like compounds should be surer. On the molecules by which we chose the PAW files, r²SCAN's shifts differed on average from those of all-electron PySCF, whose whole core relaxes, by 0.19 eV for Ta (6%; 3 molecules; 0.07 eV in the final-state part alone), 0.09 eV for Cl (3%; 7 molecules; 0.03 eV in the final-state part alone), 0.03 eV for O (2%; 8 molecules; 0.05 eV in the final-state part alone) and 0.18 eV for Si (7%; 6 molecules; 0.11 eV in the final-state part alone). In tests on a few insulators and semiconductors, a line moved by 0.03 eV on average and 0.16 at most with the holes twice as far apart, at the same coverage (21 holes, in PBEsol); by 0.03 eV on average and 0.10 at most with a thicker slab (9 holes, in PBEsol); by 0.01 eV on average and 0.08 at most with a finer k-mesh (15 holes, in PBEsol); by 0.03 eV on average and 0.13 at most with a cutoff of 600 eV and exact projectors (9 holes, in r²SCAN). Between our thin slabs of one compound, the distance of the substrate's own lines from each other varies by up to about 0.4 eV (0.7 in SrTiO₃). No shift of a surface species from a free molecule was checked against measurements, and such a one also has the error of the face's vacuum level. The lines are for this coverage, and include the field of the species in the other cells. In three PBEsol tests outside metals, a quarter of the coverage moved a line by 0.14 to 0.37 eV, or 14 to 27% of the species' change to the vacuum level. A line also depends on its structure: bonds 0.02 Å shorter moved one molecule's Hf 4f by 0.22 eV.", "substrate": {"about": "Its own lines are of a hole on one atom near the clean slab's middle, which is only 5 Å under its outermost atoms, moved by their initial-state shifts to the mean of that element's atoms there.", "binding_energy_eV": {"Si 2p3/2": {"r²SCAN": 108.81, "HSE06": 108.85, "PBEsol": 108.57}, "O 1s": {"r²SCAN": 538.17, "HSE06": 538.16, "PBEsol": 538.18}}, "standard_deviation_of_those_atoms'_levels_in_r²SCAN_eV": {"Si": 0.18, "O": 0.16}, "electronic_permittivity_in_the_slab's_middle_in_r²SCAN": 2.3, "change_of_the_vacuum_level_from_the_clean_face's_in_r²SCAN_eV": 1.53}, "lines": [{"line": "Ta 4f7/2", "atom": "Ta1", "which_is": "Ta in TaCl5, bonded to 5 Cl, and to O of the surface", "atoms_like_it_with_itself": 1, "bond_lengths_ang": {"Cl": [2.31, 2.32, 2.35, 2.4, 2.4], "surface O": [1.97]}, "height_over_the_clean_face's_outermost_heavy_atom_ang": 0.7, "binding_energy_eV": {"r²SCAN": 31.53, "HSE06": 31.57, "PBEsol": 30.9}, "shifts": [{"from": "free TaCl5's Ta bonded to 5 Cl", "eV": {"r²SCAN": -2.32, "HSE06": -2.28, "PBEsol": -2.35}, "initial-state_part_in_r²SCAN_eV": -1.5, "final-state_part_in_r²SCAN_eV": -0.82}], "in_r²SCAN": {"bader_charge_without_and_with_the_hole_e": [2.63, 2.36], "species'_gain_of_bader_electrons_with_the_hole": 0.24, "correction_for_the_hole's_images_already_included_eV": 2.37}}, {"line": "Cl 2p3/2", "atom": "Cl2", "which_is": "Cl in TaCl5, bonded to Ta", "atoms_like_it_with_itself": 5, "bond_lengths_ang": {"Ta": [2.31]}, "height_over_the_clean_face's_outermost_heavy_atom_ang": 2.4, "binding_energy_eV": {"r²SCAN": 203.15, "HSE06": 203.18, "PBEsol": 203.18}, "shifts": [{"from": "free TaCl5's Cl bonded to Ta (the mean of 5 such atoms, at 205.97 eV in r²SCAN, which lie from 205.54 to 206.26)", "eV": {"r²SCAN": -2.82, "HSE06": -2.83, "PBEsol": -2.79}, "initial-state_part_in_r²SCAN_eV": -2.09, "final-state_part_in_r²SCAN_eV": -0.73}], "in_r²SCAN": {"bader_charge_without_and_with_the_hole_e": [-0.53, 0.1], "species'_gain_of_bader_electrons_with_the_hole": 0.15, "range_of_the_like_atoms'_initial-state_shifts_from_this_one_eV": [-0.03, 0.15], "correction_for_the_hole's_images_already_included_eV": 2.45}}, {"line": "O 1s", "atom": "O3", "which_is": "surface O bonded to Si, and to Ta of the species", "atoms_like_it_with_itself": 1, "bond_lengths_ang": {"Si": [1.6], "species Ta": [1.97]}, "height_over_the_clean_face's_outermost_heavy_atom_ang": -0.9, "binding_energy_eV": {"r²SCAN": 536.0, "HSE06": 535.98, "PBEsol": 536.06}, "shifts": [{"from": "the substrate's own line", "eV": {"r²SCAN": -2.17, "HSE06": -2.18, "PBEsol": -2.12}, "initial-state_part_in_r²SCAN_eV": -1.23, "final-state_part_in_r²SCAN_eV": -0.94}], "in_r²SCAN": {"bader_charge_without_and_with_the_hole_e": [-1.43, -0.85], "correction_for_the_hole's_images_already_included_eV": 2.28}}, {"line": "Si 2p3/2", "atom": "Si4", "which_is": "surface Si bonded to 4 O", "atoms_like_it_with_itself": 1, "bond_lengths_ang": {"O": [1.58, 1.59, 1.62, 1.87]}, "height_over_the_clean_face's_outermost_heavy_atom_ang": -2.3, "binding_energy_eV": {"r²SCAN": 109.52, "HSE06": 109.62, "PBEsol": 109.24}, "shifts": [{"from": "the substrate's own line", "eV": {"r²SCAN": 0.71, "HSE06": 0.77, "PBEsol": 0.67}, "initial-state_part_in_r²SCAN_eV": 0.81, "final-state_part_in_r²SCAN_eV": -0.1}], "in_r²SCAN": {"bader_charge_without_and_with_the_hole_e": [3.2, 3.38], "correction_for_the_hole's_images_already_included_eV": 2.16}}, {"line": "O 1s", "atom": "O5", "which_is": "surface O bonded to 3 Si", "atoms_like_it_with_itself": 1, "bond_lengths_ang": {"Si": [1.76, 1.76, 1.87]}, "height_over_the_clean_face's_outermost_heavy_atom_ang": -3.7, "binding_energy_eV": {"r²SCAN": 539.57, "HSE06": 539.58, "PBEsol": 539.46}, "shifts": [{"from": "the substrate's own line", "eV": {"r²SCAN": 1.4, "HSE06": 1.42, "PBEsol": 1.28}, "initial-state_part_in_r²SCAN_eV": 1.99, "final-state_part_in_r²SCAN_eV": -0.59}], "in_r²SCAN": {"bader_charge_without_and_with_the_hole_e": [-1.67, -0.99], "correction_for_the_hole's_images_already_included_eV": 2.12}}], "agreement_of_the_functionals": {"shifts_whose_sign_they_agree_on": 5, "shifts_whose_sign_they_disagree_on": 0, "their_mean_span": "0.08 eV, or 4% of the shifts' mean size"}, "clean_face's_top_atoms'_binding_energies_in_r²SCAN_eV": ["O bonded to H and Si, 0.3 Å deep: 538.64", "Si bonded to 4 O, 1.1 Å deep: 109.34", "O bonded to 2 Si, 1.6 Å deep: 537.91"], "structure": {"about": "In Å, with z along the outward normal. The atoms with lines are numbered, and the rest of the species and the slab's nearest atoms follow.", "cell_ang": [[12.048, 0.0, 0.0], [-0.184, 12.041, 0.0], [0.0, 0.0, 23.0]], "atoms": ["Ta1 0.00 0.00 0.00", "Cl2 0.65 -1.42 1.70", "O3 -0.64 1.01 -1.57", "Si4 1.63 2.70 -2.92", "O5 0.41 2.73 -4.34", "Cl -1.97 -1.34 -0.28", "Cl 1.95 1.29 0.22", "Cl 1.15 -1.34 -1.63", "Cl -1.17 1.46 1.37", "O 0.68 3.35 -1.83", "O 2.38 1.30 -2.90", "Si -1.92 1.81 -2.09", "O 2.68 3.88 -3.26", "Si -0.62 1.38 -4.80", "Si -0.16 4.34 -4.76", "H -0.77 -3.01 -0.76", "O 2.54 3.07 -5.64", "O -1.84 1.70 -3.80", "O 0.30 0.13 -4.43", "O -0.97 4.80 -3.49", "O 1.20 5.17 -4.98", "O -1.84 3.39 -1.60", "O -1.15 4.15 -5.99", "O -3.31 1.11 -1.66", "Si 2.65 4.44 -4.77", "O -0.83 1.27 -6.43", "Si -0.59 4.39 -1.95", "O -0.59 -3.96 -0.82", "Si 3.58 0.53 -3.74", "O 2.04 -4.32 -1.49", "O 1.26 -2.26 -4.79", "O 4.27 -2.49 -1.27", "O 4.53 1.70 -4.30"]}, "run_times": ["the ground state of a slab in VASP, in PBEsol and then r²SCAN and then HSE06, with its answer to a field (101 atoms): 757 s on 16 vCPUs (Intel Xeon).", "a core hole of a slab in VASP, in PBEsol and then r²SCAN and then HSE06, 5 runs (101 atoms): 479 to 603 s each on 16 vCPUs (AMD EPYC)."]}